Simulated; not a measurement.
{"formula": "Tl3Al7S12", "space_group": "P2_1", "property": "band gap under pressure", "method": {"name": "r²SCAN, from cells of slightly less and more volume with the shape and atoms relaxed, at 0 K", "program": "dft", "known_error": "In our tests of r²SCAN on nine mostly stiff crystals without moments, the gap's dE/d ln V was on average 1.0 eV from the measured one and its dE/dP 7 meV per GPa, though a soft crystal's error per GPa can be many times that."}, "notes": ["The slopes leave out spin–orbit coupling, which can change them.", "The remaining notes are on the crystal's structure and ground state.", "The gap in r²SCAN is typically 20 to 30% too narrow, by our tests.", "With spin–orbit coupling a gap in r²SCAN is usually too narrow, so it needn't be nearer the real one than the gap without."], "caution": "The crystal's structure or ground state is in some doubt; see the notes after the results.", "values": {"gap_slope_with_pressure_meV_per_GPa": -160, "gap_slope_with_log_volume_eV": 3.99, "least_direct_gap_slope_with_log_volume_eV": 3.42, "hydrostatic_bulk_modulus_GPa": 24.9}, "structure": {"cell": {"a": 9.133, "b": 12.47, "c": 9.648, "beta": 96.08}, "sites": [["Tl", "2a", 0.0377, 0, 0.0213], ["Tl", "2a", 0.1213, 0.7761, 0.2692], ["Tl", "2a", 0.3811, 0.2734, 0.6659], ["Al", "2a", 0.0197, 0.2867, 0.3001], ["Al", "2a", 0.0317, 0.033, 0.4708], ["Al", "2a", 0.2887, 0.5139, 0.3072], ["Al", "2a", 0.3047, 0.6205, 0.6791], ["Al", "2a", 0.3326, 0.9203, 0.6744], ["Al", "2a", 0.3696, 0.2617, 0.1404], ["Al", "2a", 0.4795, 0.5149, 0.0206], ["S", "2a", 0.0493, 0.4689, 0.3261], ["S", "2a", 0.0723, 0.209, 0.5067], ["S", "2a", 0.1244, 0.2412, 0.1097], ["S", "2a", 0.1385, 0.4932, 0.7068], ["S", "2a", 0.2256, 0.7763, 0.7723], ["S", "2a", 0.2469, 0.9528, 0.4535], ["S", "2a", 0.2713, 0.5796, 0.0921], ["S", "2a", 0.328, 0.0574, 0.8223], ["S", "2a", 0.3555, 0.6443, 0.4581], ["S", "2a", 0.4283, 0.3614, 0.3419], ["S", "2a", 0.4706, 0.3403, 0.9686], ["S", "2a", 0.4735, 0.0937, 0.1879]], "relaxed_in": "r²SCAN", "starting_structure": "a calculated one from the Materials Project"}, "ground_state": {"method": "r²SCAN", "program": "dft", "energy_above_hull_meV_per_atom": 0, "band_gap_eV": 3.08, "band_gap_with_spin_orbit_eV": 2.86, "magnetic_order": "none"}, "notes_on_the_results": {"notes": ["With 2% less and more volume (steps of 0.02 in ln V), and the shape and atoms relaxed, the pressure changes by +0.53 and −0.47 GPa, which is a bulk modulus of 24.9 GPa. Each 1% of volume changes a by 0.34%, b by 0.32% and c by 0.35%, and the angles too.", "The r²SCAN gap changes by −81 meV when squeezed and by +79 meV when stretched, so dE/d ln V is 3.99 eV and dE/dP is −159.8 meV per GPa.", "The least direct gap changes by −69 meV when squeezed and by +67 meV when stretched, so its dE/d ln V is 3.42 eV and its dE/dP is −137.1 meV per GPa.", "The remaining notes are on the crystal's structure and ground state.", "The ground state's band edges weren't searched for again with spin–orbit coupling, so its gap with that may be too wide."]}, "run_times": {"this_property": ["r²SCAN relaxation in a fixed cell, 9 runs (44 atoms, 36 k-points): from 29 s (1 step) to 1.8 min (6 steps) on 16 vCPUs, summing to 12 min.", "r²SCAN single point with band energies, 3 runs (44 atoms): from 17 s (8 k-points, bands at 19 k-points) to 35 s (12 k-points, bands at 25 k-points) on 16 vCPUs (AMD EPYC), summing to 84 s.", "Together these used 3.4 vCPU-hours."]}}